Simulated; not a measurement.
{"formula": "DyNiSb", "space_group": "F-43m", "property": "relaxed structure and ground state", "method": {"name": "optB88-vdW", "program": "VASP 6.6.1", "in_general": "The crystal is relaxed with density functional theory in VASP, a plane-wave PAW code, using optB88-vdW, a nonlocal van der Waals functional, with spin. DFT starts from a learned potential's guess (PET-MAD or PET-OMat) where that lies near the starting structure, and from the starting structure too where the guess goes far. A few collinear magnetic orders are tried wherever a moment survives, and the relaxation keeps the starting symmetry unless such an order lowers it. All this is at 0 K, for perfectly ordered crystals, without zero-point energy, spin–orbit coupling or a Hubbard U. VASP gives the energies, forces and stresses, and our own optimiser moves the atoms and the cell, with the stress corrected for the finite cutoff.", "caveats": ["Holding 4f in the core can leave false steps in formation energy against La and Lu, which keep it in the valence. We haven't measured them in optB88-vdW. A frozen 4f shell overstates the lanthanides' contraction. In our r²SCAN tests against measured cells, insulators' volumes were typically 2% too large with Pr or Nd and 1 to 2% too small with Dy to Tm, against 0.5% too large with Y, La or Lu.", "Our PAW files hold the 4f electrons of Dy in the core, as those of a trivalent ion, so its 4f moments and levels are left out unless a method treats that shell by name."]}, "notes": ["Dy is calculated as trivalent, with its 4f electrons held in the core, so their moment and levels are left out.", "Holding 4f in the core can leave false steps in formation energy against La and Lu, which keep it in the valence. We haven't measured them in optB88-vdW. A frozen 4f shell overstates the lanthanides' contraction. In our r²SCAN tests against measured cells, insulators' volumes were typically 2% too large with Pr or Nd and 1 to 2% too small with Dy to Tm, against 0.5% too large with Y, La or Lu."], "structure": {"cell": {"a": 6.34}, "sites": [["Dy", "4a", 0, 0, 0], ["Ni", "4c", 0.25, 0.25, 0.25], ["Sb", "4b", 0.5, 0.5, 0.5]], "relaxed_in": "optB88-vdW", "starting_structure": "a measured one from the Crystallography Open Database", "before_relaxation": {"space_group": "F-43m", "cell": {"a": 6.308}, "sites": [["Dy", "4a", 0, 0, 0], ["Ni", "4c", 0.25, 0.25, 0.25], ["Sb", "4b", 0.5, 0.5, 0.5]]}}, "values": {"volume_Å3_per_atom": 21.24, "density_g_per_cm3": 8.94, "formation_energy_eV_per_atom": -0.931, "band_gap_eV": 0.29, "least_direct_gap_eV": 1.16, "magnetic_order_without_4f_moments": "none"}, "measured": ["Measured at an unlisted temperature: a = 6.308 Å (Proc. Rare Earth Res. Conf., 11th 2, 642, 1974; COD 1524279). The relaxed volume is 1.5% larger."], "notes_on_the_results": {"notes": ["Relaxed DyNiSb: space group F-43m, 3 atoms in the primitive cell, 21.24 Å³ per atom, 8.94 g/cm³", "Neighbours: Dy has 4 Ni at 2.75 Å and 6 Sb at 3.17 Å. Ni has 4 Dy at 2.75 Å and 4 Sb at 2.75 Å. Sb has 4 Ni at 2.75 Å and 6 Dy at 3.17 Å.", "Formation energy: −0.931 eV per atom, from hcp Dy (space group P6_3/mmc), ferromagnetic fcc Ni (space group Fm-3m) and rhombohedral Sb (space group R-3m).", "Magnetism: no moments survive from a start with parallel spins. Dy's 4f moment is left out, since its 4f electrons are held in the core.", "Band gap (optB88-vdW): 0.29 eV, indirect, from Γ to X. The least direct gap is 1.16 eV, at a point near k = (0.14, 0.05, 0.01). Here k is in the reciprocal axes of the conventional cell."]}, "run_times": {"this_calculation": ["VASP, optB88-vdW single point, 5 runs (3 atoms): from 11 s (5×5×5 k-mesh, light settings) to 27 s (4×4×4 k-mesh, spin-polarised, light settings) on 16 vCPUs (AMD EPYC), summing to 1.7 min.", "The learned potential PET-OMat, finite-difference Hessian to precondition DFT's relaxation (3 atoms): 11 s on 4 vCPUs (AMD EPYC).", "VASP, optB88-vdW relaxation (3 atoms, 5×5×5 k-mesh, 3 steps): 58 s on 16 vCPUs (AMD EPYC).", "VASP, optB88-vdW single point with band energies, 2 runs (3 atoms, 7×7×7 k-mesh): 25 s (bands at 15 k-points) and 52 s (bands at 99 k-points) on 16 vCPUs.", "Together these used 63 vCPU-minutes."]}}